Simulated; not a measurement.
{"formula": "SnSe2", "space_group": "Ibam", "property": "lattice thermal conductivity", "of": {"temperature_K": 600}, "method": {"name": "the phonons' Boltzmann equation by relaxation times, with three-phonon and isotope scattering, and wave-like tunnelling between branches, on forces from r²SCAN+rVV10", "program": "The DFT code and phono3py 4.13, with our own scripts for the force constants", "known_error": "In our tests near 300 K, some in PBEsol, crystals that were too anharmonic for this method or had imaginary modes came out at 0.3 to 4 times the measured value."}, "notes": ["Wavevectors q are in the reciprocal axes of the conventional cell.", "The values leave out spin–orbit coupling.", "The remaining notes are on the crystal's structure and ground state.", "The gap in r²SCAN+rVV10 is typically 20 to 30% too narrow, by our tests."], "caution": "Some of these results are doubtful; see the notes after them.", "values": {"conductivity_W_per_m_K": null}, "structure": {"cell": {"a": 6.401, "b": 9.19, "c": 6.651}, "sites": [["Sn", "4a", 0, 0, 0.25], ["Se", "8j", 0.2286, 0.1383, 0]], "relaxed_in": "r²SCAN+rVV10", "starting_structure": "a guess, made by putting other elements into a known structure and scaling its cell"}, "ground_state": {"method": "r²SCAN+rVV10", "program": "dft", "energy_above_hull_meV_per_atom": 113, "magnetic_order": "none"}, "notes_on_the_results": {"notes": ["The conductivity isn't settled, since the fitted force constants give imaginary phonons, among them one of 6i cm⁻¹ at q = (4/11, 0, 0) (in the Brillouin zone of Ibam), moving the atoms mostly along c, with 57% of its kinetic energy on Se and 43% on Sn, which may be the fit's error or a real instability.", "With the imaginary modes simply left out, phono3py gives 1.1 W/(m K) at 600 K, as a mean over directions, with principal values from 0.20 to 2.8. That is by relaxation times and tunnelling, and without four-phonon scattering. It may be far off, and counts as no value. In our test in DFT, five real crystals with modes of up to 110i cm⁻¹ came out at 0.3 to 1.9 times their measured conductivities.", "Its harmonic spectrum, by frozen waves, leaves it unsettled whether any mode is imaginary. The lowest came out at 3i cm⁻¹ at q = (1/2, 1/2, 0).", "The remaining notes are on the crystal's structure and ground state.", "The crystal lies 113 meV per atom above another structure of this formula, a measured one (COD 1548807) in space group P-3m1."]}, "run_times": {"this_property": ["Drawing of randomly displaced supercells: 1 s on 4 vCPUs (Intel Xeon).", "r²SCAN+rVV10 single point, 80 runs: from 8 s (24 atoms, 12 k-points) to 22 s (30 atoms, 9 k-points) on 16 vCPUs, summing to 17 min.", "r²SCAN+rVV10 single point, 80 runs: from 18 s (18 atoms, 9 k-points) to 33 s (24 atoms, 9 k-points) on 4 vCPUs (Intel Xeon), summing to 36 min.", "r²SCAN DFPT permittivity and Born charges with their ground state (6 atoms, 72 k-points, 6×6×6 k-mesh for the density and further k-points of its own for the field's response): 1.9 min on 4 vCPUs (Intel Xeon).", "phono3py, harmonic phonons, after a fit of force constants to given forces (6 atoms, 2,178 q-points): 15 s on 16 vCPUs (Intel Xeon).", "phono3py, phonon Boltzmann transport by relaxation times with three-phonon scattering, after a fit of force constants to given forces (6 atoms, 2,178 q-points): 3.1 min on 16 vCPUs (Intel Xeon).", "Together these used 8.0 vCPU-hours."]}}